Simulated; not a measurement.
{"formula": "Ti6VRu5", "space_group": "Immm", "property": "altermagnetism and spin splitting", "method": {"name": "r²SCAN", "program": "dft", "known_error": "Its classing of a given order agreed with a second analysis for all 137 antiferromagnets in our tests, so it is as sure as the calculated order and structure."}, "notes": ["In the calculated order, spins are parallel out to 4.35 Å, and opposed in all of the V–V pairs at 6.16 Å and in 2/3 at 7.55 Å. The real crystal's pattern can be another.", "The remaining notes are on the crystal's structure and ground state.", "r²SCAN can give a metal moments that are too large, or that the real one lacks, and can choose the wrong order."], "values": {"is_altermagnet": false, "largest_spin_moment_within_a_sphere_μB": 1.94}, "structure": {"cell": {"a": 4.353, "b": 6.161, "c": 13.071}, "sites": [["Ti", "4g", 0, 0.2546, 0], ["Ti", "8l", 0, 0.248, 0.3314], ["V", "2b", 0, 0.5, 0.5], ["Ru", "2c", 0.5, 0.5, 0], ["Ru", "4i", 0, 0, 0.165], ["Ru", "4j", 0.5, 0, 0.3328]], "relaxed_in": "r²SCAN", "starting_structure": "a calculated one from the Alexandria database"}, "ground_state": {"method": "r²SCAN", "program": "dft", "energy_above_hull_meV_per_atom": 0, "magnetic_order": "antiferromagnetic"}, "notes_on_the_results": {"notes": ["It isn't an altermagnet, since a translation takes one spin's atoms to the other's, which makes the two spins' bands the same at every k-point. None of the orders that were searched is one."]}}